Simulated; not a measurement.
{"formula": "Ba2SrBi2", "space_group": "Cmc2_1", "property": "band gap", "method": {"name": "HSE06, without phonons or spin–orbit coupling, but for the values that name the coupling", "program": "dft", "known_error": "In our tests on 56 compounds of Tl, Pb or Bi, HSE06 without spin–orbit coupling missed the measured gap by 0.5 eV on average, and was usually too wide."}, "notes": ["The change that spin–orbit coupling makes to the gap is from HSE06 made self-consistent with it.", "In our tests on 16 gaps under 4 eV, HSE06 with the coupling was 0.2 eV narrower than measured on average, and it can be 1 eV narrower in an ionic crystal.", "Coordinates of k are in the reciprocal axes of the conventional cell."], "values": {"band_gap_eV": 1.26, "gap_type": "indirect", "valence_top_at": "Γ", "conduction_bottom_at": "zone-boundary point k = (0, 1, 0)", "least_direct_gap_eV": 1.33, "least_direct_gap_at": "Γ", "band_gap_with_spin_orbit_eV": 0.88, "least_direct_gap_with_spin_orbit_eV": 0.95}, "structure": {"cell": {"a": 5.279, "b": 19.91, "c": 8.606}, "sites": [["Ba", "4a", 0, 0.0363, 0], ["Ba", "4a", 0, 0.2001, 0.3322], ["Sr", "4a", 0, 0.4014, 0.1591], ["Bi", "4a", 0, 0.1819, 0.7616], ["Bi", "4a", 0, 0.4365, 0.7822]], "relaxed_in": "r²SCAN+rVV10", "starting_structure": "a calculated one from the Alexandria database"}, "ground_state": {"method": "r²SCAN+rVV10", "program": "dft", "energy_above_hull_meV_per_atom": 34, "band_gap_eV": 1.06, "band_gap_with_spin_orbit_eV": 0.74, "magnetic_order": "none"}, "run_times": {"this_property": ["HSE06 single point with band energies (10 atoms, 40 k-points, bands at 2 k-points): 33 s on 32 vCPUs (AMD EPYC).", "HSE06 single point with band energies (10 atoms, 10 k-points, bands at 2 k-points): 24 s on 16 vCPUs (AMD EPYC).", "HSE06+SOC single point with band energies (10 atoms, 10 k-points, bands at 2 k-points): 3.3 min on 16 vCPUs (AMD EPYC).", "Together these used 77 vCPU-minutes."]}}